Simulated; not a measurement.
{"formula": "Sr2GaAl7", "space_group": "P-4m2", "property": "relaxed structure and formation energy", "method": {"name": "r²SCAN", "program": "dft", "known_error": "On alloys and other crystals with few anions or none in our tests, it missed measured formation enthalpies by 0.05 eV per atom and volumes by 1.5% on average. Its competing phases and elements may have used any of our builds. Put on one zero, their energies agreed within 0.13 meV per atom in nine of ten, but about one magnetic run in fifty ended in another state."}, "notes": ["A learned potential took the relaxation's first steps, and DFT finished it. No distortion of lower symmetry was looked for, except any that an order of spins or orbitals brings, so the crystal may be unstable against one.", "The hull is built from a list of measured and predicted phases of these elements, in the same method. Most of those were relaxed by a learned potential and then loosely by DFT, which in a few left the potential's cell as it was.", "The states at the Fermi level are averaged over about 0.1 eV.", "A label such as Al1 counts that element's sites, in the structure's order.", "The formation energy is relative to fcc Sr (ferromagnetic in r²SCAN, unlike the real metal; the moments lower that metal by about 8 meV per Sr atom), α-Ga and fcc Al.", "Our list of phases has no other structure of this formula, so none was compared."], "values": {"formation_energy_eV_per_atom": -0.283, "energy_above_hull_meV_per_atom": 23, "cohesive_energy_eV_per_atom": 3.44, "band_gap_eV": 0.0, "states_at_fermi_level_per_eV_per_atom": 0.22, "unenhanced_sommerfeld_coefficient_mJ_per_K2_per_mol_of_atoms": 0.51, "density_g_per_cm3": 3.26, "volume_Å3_per_atom": 22.11, "magnetic_order": "none", "dimensions_of_bonding": 3, "is_polar": false, "nearest_neighbours_Å": {"Al–Al": 2.62, "Ga–Al": 2.66, "Sr–Al": 3.41}, "neighbours": {"Sr": "14 Al at 3.41 to 3.59 Å and 2 Ga at 3.54 Å", "Ga": "8 Al (4 at 2.66 and 4 at 3.15 Å) and 4 Sr at 3.54 Å [distorted cuboctahedron]", "Al1": "4 Al at 2.66 Å, 4 Ga at 3.15 Å and 4 Sr at 3.54 Å [distorted cuboctahedron]", "Al2 and Al3": "8 Al (4 at 2.68 and 4 at 3.15 Å) and 4 Sr at 3.59 Å [distorted cuboctahedron]", "Al4": "5 Al (1 at 2.62 and 4 at 2.68 Å) and 4 Sr at 3.42 Å", "Al5": "3 Al (1 at 2.62 and 2 at 2.66 Å), 2 Ga at 2.66 Å and 4 Sr at 3.41 Å"}, "lowest_mixture_of_other_formulas": [{"formula": "SrAl4", "space_group": "I4/mmm", "share_of_atoms": 0.5, "formation_energy_eV_per_atom": -0.26, "structure_is_from": "the Materials Project"}, {"formula": "SrGaAl3", "space_group": "I4mm", "share_of_atoms": 0.5, "formation_energy_eV_per_atom": -0.352, "structure_is_from": "Alexandria"}], "energy_above_that_mixture_meV_per_atom": 23}, "structure": {"cell": {"a": 4.457, "c": 11.13}, "sites": [["Sr", "2g", 0, 0.5, 0.247], ["Ga", "1a", 0, 0, 0], ["Al", "1b", 0.5, 0.5, 0], ["Al", "1c", 0.5, 0.5, 0.5], ["Al", "1d", 0, 0, 0.5], ["Al", "2g", 0, 0.5, 0.6346], ["Al", "2g", 0, 0.5, 0.8697]], "relaxed_in": "r²SCAN", "before_relaxation": {"source": "a calculated one from the Alexandria database", "space_group": "P-4m2", "cell": {"a": 4.461, "c": 11.213}, "sites": [["Sr", "2g", 0, 0.5, 0.249], ["Ga", "1a", 0, 0, 0], ["Al", "1b", 0.5, 0.5, 0], ["Al", "1c", 0.5, 0.5, 0.5], ["Al", "1d", 0, 0, 0.5], ["Al", "2g", 0, 0.5, 0.6338], ["Al", "2g", 0, 0.5, 0.8682]]}}, "notes_on_the_results": {"notes": ["The relaxed crystal is itself among the listed phases, one from Alexandria.", "No moments survive from a start with parallel spins.", "It has no gap, as the valence and conduction bands overlap, by at least 0.66 eV."]}, "run_times": {"relaxation_and_ground_state": ["The learned potential PET-MAD, first guess at the structure, which DFT may not use (10 atoms): 13 s on 4 vCPUs (AMD EPYC).", "r²SCAN single point, 4 runs (10 atoms): from 8 s (144 k-points, light settings) to 17 s (384 k-points) on 4 vCPUs (AMD EPYC), summing to 54 s.", "r²SCAN relaxation (10 atoms, 196 k-points, 6 steps): 7 s on 16 vCPUs (AMD EPYC).", "r²SCAN single point with band energies, 2 runs (10 atoms, 196 k-points): 7 s (bands at 121 k-points) and 13 s (bands at 334 k-points) on 16 vCPUs (AMD EPYC).", "r²SCAN single point with band energies, 2 runs (10 atoms, 196 k-points): 17 s (bands at 54 k-points) and 17 s (bands at 26 k-points) on 4 vCPUs (AMD EPYC).", "Together these used 14 vCPU-minutes."]}}